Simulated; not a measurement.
{"formula": "Zr2Ni2Cu2GaAl", "space_group": "P-4m2", "property": "plasma frequency and Fermi velocity", "method": {"name": "r²SCAN", "program": "The DFT code and BoltzTraP2 26.3.1", "known_error": "In our tests on 28 metals, its plasma frequencies missed the measured ones by 13% in the median and were mostly too high, most of all in the magnets Fe and FeSn, at 1.7 and 2.6 times the measured."}, "notes": ["BoltzTraP2 interpolated the bands from 168 irreducible k-points. The sums over the Fermi surface are at 300 K, without spin–orbit coupling. The plasma frequency is Drude's, unscreened. All electrons are taken to have one mean free path λ, which isn't calculated. Correlations that make electrons heavier are left out."], "structure": {"cell": {"a": 4.332, "c": 6.132}, "sites": [["Zr", "1a", 0, 0, 0], ["Zr", "1c", 0.5, 0.5, 0.5], ["Ni", "2g", 0, 0.5, 0.2536], ["Cu", "2g", 0, 0.5, 0.7481], ["Ga", "1b", 0.5, 0.5, 0], ["Al", "1d", 0, 0, 0.5]], "relaxed_in": "r²SCAN", "starting_structure": "a calculated one from the Open Quantum Materials Database"}, "values": {"plasma_frequency_eV": 3.38, "rms_fermi_velocity_1e5_m_per_s": 4.1, "resistivity_times_mean_free_path_1e-16_ohm_m2": 18.2, "lowest_plasma_frequency_eV": 3.37, "highest_plasma_frequency_eV": 3.4, "resistivity_times_mean_free_path_along_best_axis_1e-16_ohm_m2": 18.1, "resistivity_times_mean_free_path_along_worst_axis_1e-16_ohm_m2": 18.4}, "ground_state": {"method": "r²SCAN", "program": "dft", "energy_above_hull_meV_per_atom": 42, "magnetic_order": "none"}, "notes_on_the_results": {"notes": ["The plasma frequency is 3.37 eV in the ab plane and 3.40 along c, with a root mean square of 3.38. On their own k-mesh, these sums have 0.37 states per eV and atom at the Fermi level.", "The resistivity times λ is 18.1 × 10⁻¹⁶ Ω m² in the ab plane and 18.4 along c, with a harmonic mean of 18.2."]}, "run_times": {"this_property": ["r²SCAN single point with band energies, 2 runs (8 atoms, 392 k-points): 18 s (bands at 75 k-points) and 25 s (bands at 168 k-points) on 4 vCPUs (AMD EPYC).", "r²SCAN single point with band energies (8 atoms, 392 k-points, bands at 320 k-points): 15 s on 16 vCPUs (AMD EPYC).", "BoltzTraP2, band interpolation and Boltzmann transport, 2 runs (8 atoms, 6 bands): 6 s (75 irreducible k-points) and 6 s (168 irreducible k-points) on 4 vCPUs (AMD EPYC).", "Together these used 7.7 vCPU-minutes."]}}